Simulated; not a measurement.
{"step": "SiHCl3* → SiCl3* + H*", "covered_by": "Cl*, 6 in the cell, or 5.7 a nm²", "face": "δ-Ni₂Si(100)", "about": "Part of a network of reactions for the thermal atomic layer deposition of Ni2Si on itself. The slab was cut from the crystal at rev-vdW-DF2's lattice (a = 5.016, b = 3.715, c = 7.040 Å), and is 6.9 Å thick, with its lowest 44% of atoms held and Ni outermost. In rev-vdW-DF2 it had the lowest surface energy, by only 1 to 3%, of 57 endings of 9 low-index faces that aren't polar, each in its smallest cell, at chemical potentials midway between those of the film's equilibria with its two neighbouring solids. In rev-vdW-DF2's tests of this slab with Cl, CO and an adatom, a finer k-mesh than the energies' moved an energy of adsorption by up to 0.007 eV (0.5%), a wider cell (where the site was the same) by 0.009 eV (0.7%), and more held layers by 0.07 eV (5.0%), where the percentages are of those energies' mean size. The film is taken to be this form of the crystal, though it may grow in another, or be amorphous.", "method": "Plane-wave PAW DFT in our DFT code. rev-vdW-DF2 made the structures and vibrations, from starts that learned potentials proposed, and r²SCAN+rVV10, optB88-vdW and RPBE are single points on those structures. optB88-vdW is close kin to rev-vdW-DF2, so their agreement shows little. RPBE has no dispersion, so it binds large fragments too weakly, to the slab and to each other. A star marks what is adsorbed. Energies are electronic, with no zero-point energy unless they say so. PET-MAD ran with D3 dispersion. The slab is Ni48Si24, with its lowest 32 atoms held, in a cell of 1.05 nm² by 25 Å, with a dipole correction. Its k-mesh is 2×2 shifted for structures and 3×3 for energies, which are extrapolated from a Gaussian smearing of 0.2 eV. Each energy had a search for lower electronic states. rev-vdW-DF2's also tested for a magnet, and the other methods have spin only where it found one. In a bond or a structure the slab's atoms are marked (s) and the layer's (l), and z is from the slab's highest atom under the layer alone. Atoms count as bonded within 1.22 times the sum of their covalent radii plus 0.1 Å, and hollows of different stacking aren't told apart. Wavenumbers are with the slab held still, so by the reduced mass the stretch of a bond to one of its atoms is too low, by up to about half where that atom is much the lighter. The layer is held still too, so the stretch of a heavy atom's bond to one of its light atoms can be several times too low. The layer's copies are spectators, and whatever the equation names is added to them. Every structure has that same count, which stay whole on the slab but are arranged anew, and its energy is taken against the layer alone, as its own search arranged it, which needn't be the lowest way. What is added can squeeze the spectators into the rest of a small cell, which can cost more than on a wide face at this coverage. Only a metal atom that is added, bare or in a complex, may bond to spectators, and not if one of its ligands is their like. Any other bond to one counts as another species, and so as another step. Whether such a layer would form, or last at a process's temperature, isn't tested here. Each reactant and product is at its lowest found, in a cell of its own with the whole layer. But SiHCl3* was sought by landing the free molecule, so a lower form may lie behind a barrier. A path may pass through such a form, and the values still count from the given one.", "the_layer_alone_in_rev-vdW-DF2": {"copies_by_their_bonds": {"Cl to 2 Ni": 4, "Cl to 1 Ni and 1 Si": 2}}, "search": "The learned potential PET-MAD began 18 scans and 40 guesses with the bonds half made, tried tops in 64 further arrangements of the spectators, and refined the lowest. DFT tried 3 of its lowest paths, and a lower one may exist. Moves between sites, of the spectators too, are taken to be faster than the step.", "known_errors": ["Against 15 barriers of small molecules on Ru, Rh, Ir and NiAl, derived from measurements (three are those of functionals that match molecular beams, one of them RPBE), the mean absolute error was 0.41 eV (46% of the mean size) in rev-vdW-DF2, 0.50 (55%) in r²SCAN+rVV10, 0.35 (39%) in optB88-vdW and 0.16 (18%) in RPBE. On average rev-vdW-DF2 put the 7 from the gas 0.56 eV (77%) too low, the 5 splittings on the surface 0.29 eV (31%) too low and the 3 recombinations 0.28 eV (22%) too high. In rev-vdW-DF2, 29 differences between them of over 0.2 eV (0.87 on average) were 58% off, and 86% had the right sign. So rev-vdW-DF2 missed our pass mark (0.2 eV and 25%, with differences under 50% off and 85% right in sign). RPBE met it. Trends between faces are barely tested. No measured case had a halogen, a precursor or a large ligand, or was on Mo or a silicide.", "That check is of clean faces. Among spectators only two values were checked, water's binding among O on Ru and CO's barrier to burning among O on Rh (with 0.44 of a layer, against the measured 0.5), and the mean absolute error was 0.18 eV (20% of the mean size) in rev-vdW-DF2, 0.33 (37%) in r²SCAN+rVV10, 0.18 (21%) in optB88-vdW and 0.27 (30%) in RPBE. These are too few for a pass.", "A lower arrangement may exist. A fragment that is no step's reactant has seldom had such a start.", "Of 161 random states and tops on covered faces, a search twice as long from another seed found one lower by over 0.1 eV for 29 (18%), by 1.12 eV at most, and only a higher one for 25. It found one for 1 of the 2 that had none.", "In 14 random cases with no spin in the narrower cells, VASP's r²SCAN+rVV10 gave the saddles' heights over their two ends within 0.008 eV of this program's on average (1.0% of their mean size), and 0.04 eV at worst."], "outcome": "The top is a saddle that was converged on DFT's forces, with a negative curvature along its mode. DFT relaxations from its two sides gave the structures before and after it. Those could stop at 0.05 eV/Å, so either may be a shelf and no true minimum.", "top_above_the_reactants_eV": {"covered": {"rev-vdW-DF2": 0.19, "r²SCAN+rVV10": 0.22, "optB88-vdW": 0.18, "RPBE": 0.22, "range": "0.04 eV, 20% of their mean size (0.04 eV without RPBE)"}, "clean": {"rev-vdW-DF2": 0.04, "r²SCAN+rVV10": 0.06, "optB88-vdW": 0.03, "RPBE": 0.06}}, "top_above_the_free_molecule_eV": {"covered": {"rev-vdW-DF2": -0.74, "r²SCAN+rVV10": -0.96, "optB88-vdW": -0.75, "RPBE": 0.7, "range": "1.66 eV, 211% of their mean size (0.22 eV without RPBE)", "signs": "differ, but only by RPBE's"}, "clean": {"rev-vdW-DF2": -1.53, "r²SCAN+rVV10": -1.75, "optB88-vdW": -1.48, "RPBE": -0.56}}, "rise_of_the_top_from_the_clean_face_eV": {"rev-vdW-DF2": 0.79, "r²SCAN+rVV10": 0.79, "optB88-vdW": 0.73, "RPBE": 1.26, "range": "0.53 eV, 59% of their mean size (0.06 eV without RPBE)", "signs": "agree"}, "entrance": "PET-MAD pressed the molecule through the layer onto the slab and lifted it off in several ways, and DFT relaxed only the highest point of the lowest one or two, with the height of its centre held and springs that keep its bonds from stretching far, which can raise it. A point whose layer then moved by over 0.8 Å is passed over, so the easiest way in may be lower. It lay 2.5 Å from the slab, and at -0.07 eV against the free molecule in rev-vdW-DF2. So no clear barrier over the gas was seen, but the potential may hide one further in.", "rates": {"about": "By transition-state theory, at kT/h over the highest in free energy of the top and the two sides, with no tunnelling, diffusion or count of equivalent paths. Where two fragments meet, a constant is per site, and is to be multiplied by both coverages. The adsorbate's atoms vibrate harmonically on a rigid slab, with imaginary modes and those under 50 cm⁻¹ raised to that, which understates the entropy of what is loosely bound. They leave out the layer's own vibrations and the entropy of its arrangements. The products apart have no energy here, so no rise to them is counted.", "°C": [200, 300, 400], "forward": {"rev-vdW-DF2_zero_point_change_to_the_top_eV": -0.03, "rev-vdW-DF2_prefactor_over_the_top_at_300_°C_per_s": "8.5e+12", "log10_rate_constant_per_s": {"rev-vdW-DF2": [11.2, 11.5, 11.8], "r²SCAN+rVV10": [10.8, 11.2, 11.5], "optB88-vdW": [11.2, 11.5, 11.8], "RPBE": [10.8, 11.2, 11.5], "range": [0.4, 0.3, 0.3], "range_without_RPBE": [0.4, 0.3, 0.3]}}, "from_the_gas": {"about": "Of an ideal gas that is trapped at every collision, and then either leaves or takes this step, on 15 sites a nm². It assumes a free way to where the path begins, which may be a ready hole in the layer, so the real chance may be orders of magnitude lower.", "collisions_per_site_and_s_at_10_Pa": [6900.0, 6300.0, 5800.0], "log10_chance_per_collision_if_the_way_in_is_free": {"rev-vdW-DF2": [0.0, 0.0, 0.0], "r²SCAN+rVV10": [0.0, 0.0, 0.0], "optB88-vdW": [0.0, 0.0, 0.0], "RPBE": [-11.3, -9.9, -8.9], "range": [11.3, 9.9, 8.9], "range_without_RPBE": [0.0, 0.0, 0.0]}}}, "in_rev-vdW-DF2": {"apart": {"SiHCl3*": "Si to 1 Ni; H to 1 Ni; Cl to 1 Ni", "H*": "H to 2 Ni"}, "along_the_path": {"before": {"eV_against_the_top_on_the_structures_mesh": -0.14, "parting_Si2–H3_Å": 1.74, "bonded": "Si to 1 Ni; H to 1 Ni; Cl to 1 Ni"}, "top": {"eV_against_the_top_on_the_structures_mesh": 0.0, "parting_Si2–H3_Å": 2.3, "bonded": "Si to 1 Ni; H to 1 Ni; Cl to 1 Ni"}, "after": {"eV_against_the_top_on_the_structures_mesh": -0.06, "parting_Si2–H3_Å": 2.63, "bonded": "Si to 1 Ni; H to 2 Ni; Cl to 1 Ni"}}, "at_the_top": {"bonds_to_the_slab_Å": {"Si2–Ni(s)": [2.21], "H3–Ni(s)": [1.5], "Cl5–Ni(s)": [2.39]}, "own_bonds_Å": {"Cl1–Si2": 2.06, "Si2–Cl4": 2.06, "Si2–Cl5": 2.15}, "bader_charge_e": -0.07, "bader_charges_e": {"Cl1": -0.71, "Si2": 2.12, "H3": -0.12, "Cl4": -0.71, "Cl5": -0.64}, "work_function_eV": {"the_layer_alone": 5.86, "with_it": 5.82}, "wavenumbers_cm-1": "383i 34 65 70 100 115 154 164 195 274 361 422 518 530 1877", "to_the_nearest_spectators_Å": ["H3–Cl(l) 2.77", "Cl5–Cl(l) 3.09", "Cl1–Cl(l) 3.36"], "structure_Å": "Cl1 0.00 0.00 3.22; Si2 1.55 -0.68 2.04; H3 1.27 -2.44 0.58; Cl4 2.47 -2.07 3.26; Cl5 2.97 0.94 1.98; Ni(s) 1.25 -1.11 -0.10; Ni(s) 2.95 0.75 -0.40; Cl(l) -1.20 -3.51 1.20; Cl(l) 5.15 3.07 1.47; Cl(l) -2.79 0.32 1.38"}}, "notes": ["In RPBE the reactant lies above the free molecule at this structure, so barriers and rates from that state mean little there."], "doubts": ["Some of these results are doubtful; see the notes after them."], "notes_on_the_results": {"doubts": ["In rev-vdW-DF2 3 of 5 starts of SiHCl3* on the clean face didn't stay as they were. The lowest of those became SiCl3* + H*, 0.17 eV below the given state, which may be short-lived.", "On PET-MAD 28 of 112 starts of SiHCl3* on the clean face broke up, so it may split as it lands. Its state is only the lowest that stayed whole."]}, "run_times": ["a search for a fragment's layers with the learned potential PET-MAD (86 atoms): 2,637 s on 16 vCPUs (AMD EPYC).", "anneals by molecular dynamics, and relaxations with a learned potential, and not DFT (78 atoms): 63 s on one shared H100.", "relaxations with a learned potential, and not DFT (78 atoms): 1 s on one shared H100.", "rev-vdW-DF2 relaxation of a slab in our DFT code, 4 runs (78 atoms): 54 to 76 s each on 16 vCPUs (AMD EPYC).", "rev-vdW-DF2 single point on a slab in our DFT code, with a search for lower electronic states, 4 runs (78 to 83 atoms): 24 to 285 s each on 16 vCPUs (AMD EPYC).", "a search for a fragment's poses with the learned potential PET-MAD (77 atoms): 508 s on 16 vCPUs (AMD EPYC).", "a search for a step's saddles with the learned potential PET-MAD, 2 runs (77 to 83 atoms): 777 to 842 s each on 16 vCPUs (AMD EPYC).", "a search for a fragment's poses among spectators with the learned potential PET-MAD (83 atoms): 650 s on 16 vCPUs (Intel Xeon).", "rev-vdW-DF2 search for a saddle and its ends in our DFT code, with the learned potential PET-MAD choosing the steps (83 atoms): 411 s on 16 vCPUs (AMD EPYC).", "r²SCAN+rVV10 single point on a slab in our DFT code, with a search for lower electronic states, 2 runs (78 to 83 atoms): 133 to 289 s each on 16 vCPUs (AMD EPYC, Intel Xeon).", "optB88-vdW single point on a slab in our DFT code, with a search for lower electronic states, 2 runs (78 to 83 atoms): 64 to 68 s each on 16 vCPUs (AMD EPYC).", "RPBE single point on a slab in our DFT code, with a search for lower electronic states, 2 runs (78 to 83 atoms): 35 to 41 s each on 16 vCPUs (AMD EPYC).", "rev-vdW-DF2 force constants of an adsorbate by finite differences in our DFT code (83 atoms): 515 s on 16 vCPUs (AMD EPYC)."]}